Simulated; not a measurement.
{"material": "amorphous SiO₂/largely crystalline HfO₂ with an oxide layer of Hg", "family": "dipole layers between amorphous silica and largely crystalline hafnia", "design": {"dopant": "Hg", "codopant": null, "share": 50}, "added_cations_1e14_per_cm2": {"Hg": 7.26}, "method": "Learned potentials made this structure. NEP89 quenched the two films, and PET-MAD relaxed them, and then, with every mass set to 25 u, melted the middle of the stack at 5000 K, held it at 3200 K for 4.5 ps, cooled it to 1400 K in 9 ps and then to 100 K, and relaxed it. r²SCAN at 500 eV (PAW, Γ point, dipole correction) then relaxed it for up to 12 steps, towards 0.12 eV/Å. Atoms tagged 0 stayed where the potentials put them, and those tagged 2 moved as one body. The undoped stacks' and crystalline oxides' values were calculated beforehand in the DFT code, with the same PAW files. A threshold shift is the vacuum step of a blank, which is the same stack with a layer of HfO₂, less this stack's.", "check_against_measurements": "This method missed its check: for six elements, differences between mean shifts were 0.32 V off, where 0.25 was allowed and predicting no change gives 0.44. That supports a large change's direction, and not its size. The other quantities are unchecked. No measured shift was compared for Hg.", "limits": "There is no silicon channel, gate metal or fixed charge, and the layer was put at the interface by hand. The potentials have no explicit long-range electrostatics. PET-MAD's energies favour large dipoles more than r²SCAN's do, so it probably exaggerates differences between layers. The slab's free faces can set its gap. The melt's height is fixed by an assumed volume for each oxide, which the added thickness mostly repeats.", "note": "This is one small glass. Its step scatters from glass to glass by 0.6 to 1.2 V, depending on the layer, so only the mean of many is a prediction. A state's shares are as the DFT code divides it among the atoms, and another division would give other shares.", "zero_of_the_shifts": "The blank only adds HfO₂ to HfO₂, which should shift nothing, yet its vacuum step lies 0.26 ± 0.05 V from that of the stack with no layer, for an unknown cause. So the zero of these shifts is unsure by about that much, and those from the blank were mostly more negative than the measured ones.", "r2SCAN": {"vacuum_step_hafnia_less_silica_eV": -1.142, "slab_gap_eV": 0.213, "highest_filled_state_shares": {"O": 0.75, "Si": 0.0, "Hf": 0.03, "Hg": 0.22}, "lowest_empty_state_shares": {"O": 0.56, "Si": 0.0, "Hf": 0.03, "Hg": 0.42}, "threshold_shift_V": 0.258, "largest_force_left_eV_per_angstrom": 0.729, "dopants": {"Hg": {"effective_coordination_number": 2.41, "oxygen_bond_angstrom": 2.097, "share_of_its_oxygens_on_Si": 0.15, "share_of_its_oxygens_on_Hf": 0.69}}, "Si_O_Si_bridges": 46, "oxygens_on_one_Si": 4, "O_O_bonds": 0}, "structure_from_the_learned_potentials": {"cell_angstrom": [10.5, 10.5, 29.0], "elements": "O Si O O O O Si O O O Si O O Si O O Si Si Si O O Si O O O Si Si O Si O O O Si O O Si Si O O Si O Si O Si O O O O Si Si O O Si O O Si O O Si O O O O O O O Si O O O Si O O O Hf O O O O O Hf O O Hf O O Hf O O O Hf O O O Hf O O O Hf O Hf O O O O O O O O O O O Hf O O Hf Hf Hf O O Hf O O Hf Hf Hf Hf Hf Hf Hf O O O Hf Hf Hf O O O O O O Hf O Hg Hg O O Hg O O O Hg Hg O O Hg Hg Hg O", "tags": "0100100010110011011101001011001101001001100010000001001000010111011011111122122211121122122121122121112221121222221121222221212221111111211112121111111111111111", "positions_angstrom": [[7.891, 5.193, 6.28], [9.353, 1.742, 10.329], [6.822, 0.282, 8.01], [1.609, 0.13, 7.961], [1.81, 1.636, 10.24], [0.536, 1.276, 5.839], [8.693, 3.921, 6.945], [8.406, 7.182, 7.982], [2.86, 9.514, 11.675], [0.491, 7.145, 7.874], [8.861, 4.601, 10.082], [7.82, 1.72, 9.822], [2.058, 3.404, 5.331], [9.74, 7.282, 8.92], [9.63, 6.061, 10.047], [6.976, 8.792, 9.836], [4.563, 2.6, 8.219], [0.902, 7.254, 12.832], [3.052, 5.348, 11.389], [7.331, 4.621, 10.679], [5.439, 8.671, 7.714], [9.667, 9.305, 11.26], [3.94, 5.146, 5.192], [1.858, 6.798, 5.601], [2.891, 5.637, 9.812], [4.308, 0.776, 5.89], [6.053, 5.627, 10.821], [0.395, 8.606, 12.027], [6.03, 9.64, 8.864], [7.02, 7.79, 5.808], [5.475, 9.074, 11.96], [3.644, 1.587, 12.042], [7.302, 1.797, 8.276], [9.761, 8.692, 9.737], [4.41, 7.724, 5.446], [0.564, 7.515, 6.278], [6.871, 8.438, 11.423], [9.622, 7.086, 5.65], [4.414, 2.258, 5.142], [3.009, 2.491, 10.91], [9.713, 0.472, 11.304], [1.221, 1.483, 8.763], [6.127, 2.892, 8.317], [3.434, 6.524, 5.928], [4.697, 5.236, 11.696], [3.928, 3.719, 7.265], [5.436, 10.142, 5.533], [4.317, 1.161, 7.482], [8.194, 6.815, 6.401], [3.628, 3.622, 5.676], [8.135, 2.38, 6.992], [2.23, 6.444, 12.233], [0.884, 2.815, 6.26], [3.536, 6.479, 7.538], [10.127, 1.444, 8.947], [1.424, 10.497, 6.339], [8.848, 4.271, 8.505], [2.868, 0.084, 5.602], [5.616, 8.594, 6.097], [9.596, 3.301, 10.813], [0.703, 9.109, 6.02], [6.742, 6.853, 11.611], [2.448, 3.854, 11.605], [4.85, 10.29, 9.796], [10.112, 3.799, 6.171], [4.012, 2.811, 9.701], [3.988, 6.567, 9.07], [1.507, 2.741, 7.776], [5.489, 5.949, 9.323], [8.268, 8.952, 12.027], [4.198, 9.242, 10.906], [3.976, 7.934, 9.939], [8.907, 7.314, 15.398], [0.256, 9.062, 16.672], [10.184, 0.645, 22.329], [8.436, 10.029, 22.042], [7.87, 4.467, 15.166], [6.684, 9.707, 23.854], [8.435, 7.305, 21.85], [8.431, 2.056, 21.842], [1.307, 7.355, 19.789], [6.697, 6.249, 20.174], [8.951, 0.252, 17.724], [4.933, 8.56, 23.431], [10.267, 5.912, 20.252], [6.505, 8.926, 15.931], [1.432, 8.561, 23.434], [1.432, 4.783, 22.044], [3.66, 6.969, 15.553], [4.933, 10.03, 22.039], [8.432, 3.306, 23.428], [8.01, 8.336, 18.314], [8.434, 4.78, 22.042], [8.944, 5.394, 18.071], [8.715, 10.017, 19.497], [3.184, 2.014, 23.798], [3.188, 7.265, 23.807], [2.529, 8.819, 19.579], [6.683, 5.894, 22.333], [3.096, 0.952, 20.158], [8.508, 8.988, 16.32], [1.324, 6.536, 17.931], [4.931, 4.782, 22.043], [6.68, 7.266, 23.802], [6.682, 2.014, 23.796], [1.263, 3.658, 19.053], [6.838, 1.336, 14.249], [4.929, 7.307, 21.847], [1.389, 0.839, 14.924], [4.931, 2.056, 21.842], [10.179, 2.013, 23.801], [1.432, 10.031, 22.042], [3.182, 0.645, 22.327], [1.43, 7.309, 21.852], [9.987, 8.409, 19.837], [4.957, 8.019, 16.755], [8.434, 8.559, 23.433], [3.393, 10.252, 18.503], [3.182, 9.707, 23.854], [1.429, 2.058, 21.844], [4.932, 3.306, 23.428], [10.185, 9.706, 23.858], [10.18, 7.264, 23.81], [0.237, 4.635, 17.67], [10.182, 5.896, 22.336], [1.346, 1.846, 19.718], [1.431, 3.309, 23.43], [6.685, 0.643, 22.326], [3.182, 5.897, 22.335], [1.606, 7.684, 16.22], [0.604, 5.493, 15.808], [3.138, 6.197, 20.206], [3.116, 9.015, 16.784], [9.454, 5.563, 14.668], [0.162, 0.759, 16.503], [4.866, 7.045, 19.667], [6.682, 4.455, 23.856], [6.992, 0.398, 20.138], [10.367, 2.784, 16.817], [10.188, 0.788, 20.19], [4.971, 8.796, 18.684], [10.182, 4.454, 23.858], [8.58, 6.772, 19.516], [3.181, 4.455, 23.858], [2.118, 10.349, 13.361], [5.31, 1.694, 13.067], [1.358, 7.841, 14.252], [10.167, 6.237, 12.923], [7.245, 3.829, 17.067], [5.149, 6.364, 17.819], [10.212, 3.628, 13.814], [3.711, 3.14, 14.652], [8.889, 2.142, 14.308], [3.865, 5.053, 15.13], [9.122, 0.097, 15.211], [4.817, 0.908, 17.666], [5.848, 1.061, 16.003], [6.672, 2.126, 18.938], [1.66, 3.202, 14.284], [1.624, 0.771, 17.996]]}, "structure_after_r2SCAN": {"cell_angstrom": [10.5, 10.5, 29.0], "elements": "O Si O O O O Si O O O Si O O Si O O Si Si Si O O Si O O O Si Si O Si O O O Si O O Si Si O O Si O Si O Si O O O O Si Si O O Si O O Si O O Si O O O O O O O Si O O O Si O O O Hf O O O O O Hf O O Hf O O Hf O O O Hf O O O Hf O O O Hf O Hf O O O O O O O O O O O Hf O O Hf Hf Hf O O Hf O O Hf Hf Hf Hf Hf Hf Hf O O O Hf Hf Hf O O O O O O Hf O Hg Hg O O Hg O O O Hg Hg O O Hg Hg Hg O", "tags": "0100100010110011011101001011001101001001100010000001001000010111011011111122122211121122122121122121112221121222221121222221212221111111211112121111111111111111", "positions_angstrom": [[7.891, 5.193, 6.28], [9.357, 1.71, 10.351], [6.822, 0.282, 8.01], [1.609, 0.13, 7.961], [1.841, 1.624, 10.24], [0.536, 1.276, 5.839], [8.693, 3.921, 6.945], [8.406, 7.182, 7.982], [2.862, 9.476, 11.652], [0.491, 7.145, 7.874], [8.878, 4.579, 10.082], [7.826, 1.705, 9.826], [2.058, 3.404, 5.331], [9.74, 7.282, 8.92], [9.631, 6.047, 10.052], [7.007, 8.818, 9.834], [4.563, 2.6, 8.219], [1.096, 7.28, 12.992], [3.093, 5.304, 11.39], [7.348, 4.586, 10.682], [5.439, 8.671, 7.714], [9.722, 9.266, 11.339], [3.94, 5.146, 5.192], [1.858, 6.798, 5.601], [2.916, 5.584, 9.815], [4.308, 0.776, 5.89], [6.08, 5.6, 10.799], [0.407, 8.578, 12.219], [6.03, 9.64, 8.864], [7.02, 7.79, 5.808], [5.489, 9.041, 11.956], [3.777, 1.546, 12.012], [7.302, 1.797, 8.276], [9.829, 8.641, 9.822], [4.41, 7.724, 5.446], [0.564, 7.515, 6.278], [6.898, 8.427, 11.407], [9.622, 7.086, 5.65], [4.414, 2.258, 5.142], [3.058, 2.446, 10.917], [9.743, 0.434, 11.319], [1.221, 1.483, 8.763], [6.127, 2.892, 8.317], [3.434, 6.524, 5.928], [4.736, 5.213, 11.693], [3.928, 3.719, 7.265], [5.436, 10.142, 5.533], [4.317, 1.161, 7.482], [8.194, 6.815, 6.401], [3.628, 3.622, 5.676], [8.135, 2.38, 6.992], [2.281, 6.413, 12.228], [0.884, 2.815, 6.26], [3.536, 6.479, 7.538], [10.132, 1.432, 8.966], [1.424, 10.497, 6.339], [8.848, 4.271, 8.505], [2.868, 0.084, 5.602], [5.616, 8.594, 6.097], [9.608, 3.278, 10.822], [0.703, 9.109, 6.02], [6.77, 6.84, 11.569], [2.513, 3.805, 11.644], [4.843, 10.266, 9.796], [10.112, 3.799, 6.171], [4.035, 2.812, 9.706], [3.999, 6.526, 9.065], [1.507, 2.741, 7.776], [5.504, 5.914, 9.306], [8.287, 8.924, 12.053], [4.214, 9.203, 10.892], [3.995, 7.89, 9.942], [9.322, 7.28, 15.853], [0.97, 9.063, 16.79], [11.266, 0.651, 22.504], [9.519, 10.034, 22.218], [8.529, 4.186, 15.865], [7.767, 9.712, 24.029], [9.518, 7.311, 22.026], [9.514, 2.061, 22.018], [2.334, 7.349, 19.953], [7.735, 6.178, 20.348], [9.827, 0.297, 17.986], [6.016, 8.565, 23.607], [11.331, 5.918, 20.379], [7.166, 9.08, 16.266], [2.515, 8.567, 23.61], [2.515, 4.788, 22.22], [4.369, 6.907, 15.696], [6.016, 10.035, 22.215], [9.515, 3.312, 23.604], [8.863, 8.4, 18.664], [9.516, 4.786, 22.218], [9.774, 5.378, 18.373], [9.724, 10.084, 19.777], [4.267, 2.02, 23.974], [4.27, 7.271, 23.982], [3.191, 9.034, 19.721], [7.766, 5.9, 22.509], [4.174, 1.014, 20.239], [9.184, 9.057, 16.666], [2.27, 6.567, 18.074], [6.014, 4.787, 22.219], [7.763, 7.272, 23.977], [7.765, 2.02, 23.972], [2.289, 3.697, 19.234], [7.071, 1.537, 14.171], [6.012, 7.312, 22.022], [1.945, 0.858, 15.056], [6.014, 2.061, 22.018], [11.262, 2.018, 23.977], [2.515, 10.036, 22.217], [4.265, 0.651, 22.503], [2.512, 7.314, 22.028], [10.983, 8.433, 20.031], [5.7, 7.955, 16.873], [9.517, 8.564, 23.608], [4.18, 10.228, 18.585], [4.264, 9.713, 24.03], [2.512, 2.063, 22.02], [6.014, 3.312, 23.604], [11.268, 9.711, 24.033], [11.263, 7.269, 23.986], [1.116, 4.679, 17.968], [11.265, 5.902, 22.512], [2.385, 1.9, 19.914], [2.514, 3.314, 23.606], [7.768, 0.649, 22.502], [4.264, 5.902, 22.511], [2.292, 7.684, 16.3], [1.201, 5.625, 16.066], [4.214, 6.318, 20.326], [3.914, 9.02, 16.879], [9.941, 5.559, 15.124], [0.953, 0.819, 16.748], [5.956, 7.098, 19.885], [7.765, 4.46, 24.032], [7.967, 0.458, 20.35], [11.261, 2.864, 17.083], [11.249, 0.813, 20.368], [5.727, 8.759, 18.804], [11.265, 4.459, 24.034], [9.611, 6.854, 19.808], [4.264, 4.46, 24.034], [2.368, 10.345, 13.399], [5.447, 1.699, 13.055], [1.823, 7.816, 14.339], [10.386, 6.273, 13.327], [7.655, 4.443, 17.925], [6.21, 6.328, 17.994], [10.484, 3.708, 14.13], [4.001, 3.135, 14.634], [9.245, 2.207, 15.112], [4.326, 5.01, 15.137], [9.726, 0.181, 15.481], [5.543, 1.23, 17.844], [6.315, 1.357, 16.02], [6.854, 2.049, 19.473], [1.958, 3.271, 14.357], [2.502, 0.838, 18.128]]}, "run_times": ["melt and quench of 2 cells with the learned potential PET-MAD, 64 runs (160 atoms): 2,447 to 7,797 s each on 4 vCPUs (AMD EPYC, Intel Xeon).", "r²SCAN relaxation, 121 runs (160 atoms): 114 to 1,939 s each on 16 vCPUs (AMD EPYC, Intel Xeon).", "HSE06 single point, 3 runs (160 atoms): 553 to 1,151 s each on 16 vCPUs (AMD EPYC, Intel Xeon)."]}